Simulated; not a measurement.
{"formula": "Ba2MnS3", "space_group": "Pnma", "property": "relaxed structure and formation energy", "method": {"name": "r²SCAN+rVV10", "program": "dft", "known_error": "On compounds with a large volume per atom in our tests, it missed measured formation enthalpies by 0.06 eV per atom and volumes by 1.7% on average. Its competing phases and elements may have used any of our builds. Put on one zero, their energies agreed within 0.13 meV per atom in nine of ten, but about one magnetic run in fifty ended in another state."}, "notes": ["A learned potential took the relaxation's first steps, and DFT finished it. No distortion of lower symmetry was looked for, except any that an order of spins or orbitals brings, so the crystal may be unstable against one.", "The hull is built from a list of measured and predicted phases of these elements, in the same method. Most of those were relaxed by a learned potential and then loosely by DFT, which in a few left the potential's cell as it was.", "In our tests the cohesive energies of 22 transition metals missed by 0.4 eV per atom on average, and a compound carries its elements' errors in proportion.", "A label such as Ba1 counts that element's sites, in the structure's order.", "The formation energy is relative to bcc Ba, antiferromagnetic δ-Mn (lower in r²SCAN+rVV10 than its usual form) and orthorhombic S₈.", "Our list of phases has no other structure of this formula, so none was compared.", "Its gap is called direct or indirect in the zone of the magnetic cell, which is twice as large as the crystal's primitive cell and folds its bands.", "Without a U, the gap in r²SCAN+rVV10 of a compound with moments on an open d shell can be several times too narrow.", "r²SCAN+rVV10 can choose the wrong magnetic order, or give one to a crystal that really has none."], "structure": {"cell": {"a": 8.795, "b": 4.295, "c": 17.057}, "sites": [["Ba", "4c", 0.0814, 0.25, 0.2131], ["Ba", "4c", 0.2417, 0.25, 0.9557], ["Mn", "4c", 0.1267, 0.25, 0.6326], ["S", "4c", -0.0053, 0.25, 0.3989], ["S", "4c", 0.1808, 0.25, 0.7709], ["S", "4c", 0.372, 0.25, 0.5723]], "relaxed_in": "r²SCAN+rVV10", "before_relaxation": {"source": "a measured one from the Crystallography Open Database", "space_group": "Pnma", "cell": {"a": 8.814, "b": 4.302, "c": 17.048}, "sites": [["Ba", "4c", 0.0818, 0.25, 0.2137], ["Ba", "4c", 0.2383, 0.25, 0.9558], ["Mn", "4c", 0.1252, 0.25, 0.632], ["S", "4c", 0.0014, 0.25, 0.4007], ["S", "4c", 0.1814, 0.25, 0.7711], ["S", "4c", 0.3707, 0.25, 0.5724]]}}, "values": {"formation_energy_eV_per_atom": -2.047, "energy_above_hull_meV_per_atom": 0, "cohesive_energy_eV_per_atom": 4.9, "band_gap_eV": 1.97, "gap_is_direct": true, "least_direct_gap_eV": 1.97, "density_g_per_cm3": 4.39, "volume_Å3_per_atom": 26.85, "magnetic_order": "antiferromagnetic", "kind_of_order_is_decided_in_this_method": true, "net_moment_μB_per_formula_unit": 0.0, "dimensions_of_bonding": 3, "is_polar": false, "nearest_neighbours_Å": {"Mn–S": 2.39, "Ba–S": 3.09}, "neighbours": {"Ba1": "7 S (4 at 3.16, 2 at 3.25 and 1 at 3.26 Å)", "Ba2": "7 S at 3.09 to 3.33 Å", "Mn": "4 S (1 at 2.39, 1 at 2.41 and 2 at 2.46 Å) [MnS₄ tetrahedron, angles 104 to 122°]", "S1": "2 Mn at 2.46 Å (122° apart) and 4 Ba (1 at 3.26, 2 at 3.31 and 1 at 3.33 Å)", "S2": "1 Mn at 2.41 Å and 5 Ba (4 at 3.16 and 1 at 3.20 Å)", "S3": "1 Mn at 2.39 Å and 5 Ba (2 at 3.09, 2 at 3.25 and 1 at 3.29 Å)"}, "shortest_distances_of_other_pairs_Å": {"Ba–Mn": 3.62}, "lowest_mixture_of_other_formulas": [{"formula": "BaMnS2", "space_group": "Pnma", "share_of_atoms": 0.667, "formation_energy_eV_per_atom": -1.825, "structure_is_from": "the Materials Project"}, {"formula": "BaS", "space_group": "Fm-3m", "share_of_atoms": 0.333, "formation_energy_eV_per_atom": -2.448, "structure_is_from": "the Materials Project"}], "energy_above_that_mixture_meV_per_atom": -14}, "measured": ["Measured at an unlisted temperature: a = 8.814 Å, b = 4.302 Å and c = 17.048 Å (Steinfink and Grey, Inorganic Chemistry 10, 691, 1971; COD 4344297). The relaxed volume is 0.3% smaller. In the measured cell, the relaxed fractional coordinates put every atom within 0.07 Å of its measured place.", "The measured magnetic order is antiferromagnetic, doubling the 4.34 Å axis, at 4 K, by neutron diffraction, on a single crystal (Moore et al., 2024).", "The measured Néel temperature is 21.1 K, the upper of two magnetic transitions, from susceptibility and heat capacity, on a single crystal (Moore et al., 2024).", "A real order can be non-collinear, or repeat over a longer distance than any of the few arrangements that are calculated.", "Measured: volume 27.66 Å³/atom (293 K, diffraction).", "Measured: volume 26.93 Å³/atom (diffraction).", "Measured: volume 27.35 Å³/atom (25 K, diffraction)."], "notes_on_the_results": {"notes": ["Through its 7 S, Ba1 shares faces with 2 Ba, edges with 7 Ba and 4 Mn, and corners with 7 Ba. Through its 7 S, Ba2 shares edges with 11 Ba and 3 Mn, and corners with 3 Ba and 4 Mn. Through its 4 S, Mn shares edges with 7 Ba, and corners with 4 Ba and 2 Mn (Mn–S–Mn 122°).", "The relaxed crystal is itself among the listed phases, one from the Materials Project, and the Materials Project or the COD lists a sample in its space group."]}, "run_times": {"relaxation_and_ground_state": ["The learned potential PET-OMat, first guess at the structure, which DFT may not use (24 atoms): 8 s on 4 vCPUs (AMD EPYC).", "r²SCAN+rVV10 single point, 14 runs (spin-polarised): from 9 s (24 atoms, 16 k-points) to 35 s (48 atoms, 36 k-points) on 16 vCPUs (AMD EPYC), summing to 3.9 min.", "r²SCAN+rVV10 relaxation, 2 runs (spin-polarised): 19 s (24 atoms, 16 k-points, 5 steps) and 25 s (48 atoms, 8 k-points, 4 steps) on 16 vCPUs (AMD EPYC).", "r²SCAN+rVV10 single point with band energies, 2 runs (48 atoms, 36 k-points, spin-polarised): 46 s (bands at 5 k-points) and 93 s (bands at 34 k-points) on 16 vCPUs (AMD EPYC).", "Together these used 1.9 vCPU-hours."]}}